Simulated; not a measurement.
{"formula": "Rb2OsO3", "space_group": "P6_3/m", "property": "relaxed structure and formation energy", "method": {"name": "r²SCAN+rVV10", "program": "dft"}, "notes": ["A learned potential took the relaxation's first steps, and DFT finished it. No distortion of lower symmetry was looked for, except any that an order of spins or orbitals brings, so the crystal may be unstable against one.", "The values with spin–orbit coupling rest on a further run, with no atom moved and the spins started along c. All the others leave it out.", "The hull is built from a list of measured and predicted phases of these elements, in the same method. Most of those were relaxed by a learned potential and then loosely by DFT, which in a few left the potential's cell as it was.", "In our tests the cohesive energies of 22 transition metals missed by 0.4 eV per atom on average, and a compound carries its elements' errors in proportion.", "A label such as Rb1 counts that element's sites, in the structure's order.", "The formation energy is relative to bcc Rb, hcp Os and O₂ molecules.", "Without a U, the gap in r²SCAN+rVV10 of a compound with moments on an open d shell can be several times too narrow.", "With spin–orbit coupling a gap in r²SCAN+rVV10 is usually too narrow, so it needn't be nearer the real one than the gap without.", "The magnetic orders were compared without spin–orbit coupling, which is strong on Os, and can change which is lowest.", "r²SCAN+rVV10 can choose the wrong magnetic order, or give one to a crystal that really has none."], "structure": {"cell": {"a": 6.592, "c": 7.493}, "sites": [["Rb", "2b", 0, 0, 0], ["Rb", "2c", "1/3", "2/3", 0.25], ["Os", "2d", "2/3", "1/3", 0.25], ["O", "6h", 0.365, 0.1144, 0.25]], "relaxed_in": "r²SCAN+rVV10", "before_relaxation": {"source": "a calculated one, made by putting other elements into a structure from the Materials Project or the Crystallography Open Database and relaxing it with the learned potential PET-OMat", "space_group": "P6_3/m", "cell": {"a": 6.697, "c": 7.821}, "sites": [["Rb", "2b", 0, 0, 0], ["Rb", "2c", "1/3", "2/3", 0.25], ["Os", "2d", "2/3", "1/3", 0.25], ["O", "6h", 0.3643, 0.1205, 0.25]]}}, "values": {"formation_energy_eV_per_atom": -1.423, "energy_above_hull_meV_per_atom": 64, "cohesive_energy_eV_per_atom": 4.56, "band_gap_eV": 1.92, "gap_is_direct": true, "least_direct_gap_eV": 1.92, "density_g_per_cm3": 4.82, "volume_Å3_per_atom": 23.49, "magnetic_order": "antiferromagnetic", "kind_of_order_is_decided_in_this_method": true, "net_moment_μB_per_formula_unit": 0.0, "formation_energy_with_spin_orbit_eV_per_atom": -1.414, "band_gap_with_spin_orbit_eV": 1.62, "dimensions_of_bonding": 3, "is_polar": false, "nearest_neighbours_Å": {"Os–O": 1.78, "Rb–O": 2.84}, "neighbours": {"Rb1": "6 O at 2.84 Å [RbO₆ octahedron, angles 81 to 99°]", "Rb2": "6 O (3 at 2.85 and 3 at 3.75 Å) and 5 Os (2 at 3.75 and 3 at 3.81 Å) [6 more O at 4.15 Å]", "Os": "3 O at 1.78 Å [OsO₃ trigonal plane]", "O": "1 Os at 1.78 Å and 4 Rb (2 at 2.84, 1 at 2.85 and 1 at 3.75 Å)"}, "shortest_distances_of_other_pairs_Å": {"Rb–Rb": 3.75}, "lowest_mixture_of_other_formulas": [{"formula": "Rb4OsO5", "space_group": "P-1", "share_of_atoms": 0.556, "formation_energy_eV_per_atom": -1.562, "structure_is_by_analogy": true}, {"formula": "Rb2OsO4", "space_group": "Cmc2_1", "share_of_atoms": 0.389, "formation_energy_eV_per_atom": -1.593, "structure_is_from": "our own calculations"}, {"formula": "Os", "share_of_atoms": 0.056}], "energy_above_that_mixture_meV_per_atom": 64}, "notes_on_the_results": {"notes": ["Another structure of this formula, one from Alexandria in space group P6_3/mmc, lies 13 meV per atom above the crystal.", "The band gap is direct, at L. The conduction bands are as low at A, to within 0.01 eV."], "on_the_method": {"known_error": "On compounds with a large volume per atom in our tests, it missed measured formation enthalpies by 0.06 eV per atom and volumes by 1.7% on average. Its competing phases and elements may have used any of our builds. Put on one zero, their energies agreed within 0.13 meV per atom in nine of ten, but about one magnetic run in fifty ended in another state."}}, "run_times": {"relaxation_and_ground_state": ["r²SCAN+rVV10 single point, 7 runs (12 atoms): from 5 s (3×3×3 k-mesh, light settings) to 13 s (3×3×3 k-mesh, spin-polarised, light settings) on 4 vCPUs (Intel Xeon), summing to 71 s.", "r²SCAN+rVV10 single point, 6 runs (spin-polarised): from 6 s (24 atoms, 24 k-points, light settings) to 17 s (24 atoms, 32 k-points, light settings) on 16 vCPUs, summing to 57 s.", "r²SCAN+rVV10 relaxation (12 atoms, 48 k-points, spin-polarised, 5 steps): 6 s on 16 vCPUs (AMD EPYC).", "r²SCAN+rVV10 single point with band energies, 2 runs (12 atoms, 180 k-points, spin-polarised): 18 s (bands at 31 k-points) and 35 s (bands at 66 k-points) on 16 vCPUs (Intel Xeon).", "r²SCAN+rVV10 single point with band energies (12 atoms, 3×3×3 k-mesh, bands at 10 k-points, spin-polarised): 19 s on 4 vCPUs (Intel Xeon).", "r²SCAN+rVV10+SOC single point with band energies, 2 runs (12 atoms, 3×3×3 k-mesh): 9 s (with a search for the band edges over many further k-points) and 10 s (bands at 10 k-points) on 16 vCPUs.", "Together these used 42 vCPU-minutes."]}}